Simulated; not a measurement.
{"film": "Cu", "face": "Cu(111)", "precursor": "[Cu(Me-amd)]2", "co_reactants": ["SiH4"], "abbreviations": {"HMe-amd": "N,N'-dimethylacetamidine, C4H10N2", "Me-amd": "N,N'-dimethylacetamidinate, C4H9N2"}, "about": "A calculated cycle of thermal atomic layer deposition (ALD), in growth on one face of the film itself, so it says nothing of nucleation on another material. Its values are calculated, and use a measurement only where they say so. The precursor and the process may never have been tried, and volatility wasn't calculated. * marks an adsorbed species, (g) a gas and (s) a solid. Formulas show which atoms are joined, and no multiple bonds.", "caveat": "In rev-vdW-DF2's tests of this slab with Cl, CO and an adatom, a finer k-mesh than the energies' moved an energy of adsorption by up to 0.02 eV (1.4%), a wider cell (where the site was the same) by 0.03 eV (2.2%), and more held layers by 0.04 eV (3.0%), where the percentages are of those energies' mean size.", "series": ["Thermal ALD on Cu(111) with SiH4, in which the metal's precursor changes", "Thermal ALD on Cu(111) from [Cu(Me-amd)]2, in which the co-reactant changes", "Thermal ALD from [Cu(Me-amd)]2 and SiH4, in which the film or its face changes"], "conditions": "[Cu(Me-amd)]2 at 10 Pa for 2 s, then SiH4 at 100 Pa for 10 s, each followed by 5 s in vacuum. Single Cu(Me-amd) units are in equilibrium with larger molecules, which are taken to land as such units with no barrier.", "method": {"slab": "The slab was cut from the crystal at rev-vdW-DF2's lattice (a = 3.608 Å), and is 6.2 Å thick, with its lowest 50% of atoms held.", "dft": "Plane-wave PAW DFT in our DFT code. Each adsorbed fragment and each step was calculated alone on a slab about 11 to 14 Å wide. Learned potentials proposed poses and paths, and rev-vdW-DF2 gave the structures and the adsorbates' harmonic vibrations. r²SCAN+rVV10, optB88-vdW and RPBE are single points on those. optB88-vdW is close kin to rev-vdW-DF2, so their agreement shows little. RPBE has no dispersion, and can leave a molecule unbound on those structures, which acts as a false barrier to its landing, so its kinetics means little for bulky precursors.", "network": "The steps were listed by rule: the loss of each ligand, the scissions of small fragments, chosen transfers of H and of ligands, and the ways to volatile products. A step outside that list may be faster. A metal complex or silane that any of our cycles doses is taken only in the pose in which it lands, even where a step makes it on the face. Some have a form that is lower by 0.2 to about 2 eV, so such a step can be far too slow. A larger ligand breaks down only by the one or two routes that a rough search with the learned potential PET-MAD found easiest, and takes H in one order. That choice matters: for one Ru precursor, adding other cycles' carbon fragments cut the growth 7 to 600 times, and the precursor's own deposition thousands of times.", "rates": "Harmonic transition-state theory, on the adsorbates' own modes less a saddle's lowest, with those under 50 cm⁻¹ raised to that, and ideal gases with their full entropy. There's no tunnelling, and equivalent paths count once. Diffusion and a molecule's landing in its adsorbed state are assumed to have no barrier. An atom joins or leaves a solid, with no barrier, as a bare adatom. On a flat face a lone one usually lies well above the solid, so the last ligand may leave more easily at a real step or island. A metal atom can also do so with one of the face's O, as at a kink, and in a further run with one halogen. Either can give etching, which may or may not be real. Where DFT's layers of a compound film's own elements, or of Al or Zn, gather into islands, atoms also pass straight between those and the solids, which can speed etching as well as growth, though a step's values are a lone adatom's. Other atoms first have to leave theirs.", "simulation": "Our own mean-field rate equations, with 15 sites a nm² and nothing fitted to measurements, ran from the clean face for up to 100 cycles. Residues can go on building up for thousands, so even a growth that isn't marked as still changing may later fall, or stop. By-products never return, one with a metal, Si or B but no C or H leaves no faster than its vapour pressure in that functional allows (where it isn't also a reactant, and the calculated solids and 100 Pa of O2 can make it up; RPBE's is often many powers of ten above the others', and can give false etching), and the face keeps its structure. In a cycle, residues stay on top and block the face, and a solid that their chemical potentials favour is only noted. The precursor was also run by itself, on the steps that all its cycles on this face share, and once more with its metal's carbides, nitrides, oxides and phosphides free to grow and one atomic layer of the film within reach. Any carbon of its own can also become graphite, with no barrier, in a third such run, and in no other. In those three its own O, and its N except on a nitride, are crowded as its other fragments are. No other solid has a surface of its own, so the model can miss the growth of an oxide that ends a real window. The cycles ended sooner only where they repeated exactly, or were very slow to integrate. Any others are marked as still changing if their deposit varied by over 5% plus 0.005 atoms a nm² in the last 30, unless they swing. A swing's mean can depend on the time steps. Si or B that nothing takes up stays adsorbed, so its dose limits itself by assumption. Bare foreign adatoms that are under 1e-20 a site name no solid, unless the face also holds islands of them, or bare carbon chains.", "crowding": "A fragment's binding weakens as in DFT's layers of it, or of one with the same two or more atoms other than H, and steeply beyond the densest, which a small cell can make too sharp for a large ligand. Any other, and NH3, is raised by the layer's spreading pressure times its van der Waals footprint, and if it's volatile by at most its binding. Any attraction in DFT's layers is left out, unless single atoms gather into islands. A gas with a calculated vapour pressure counts as volatile above 1e-4 Pa, a sharp switch that can itself start or stop the growth. Only this cycle's own layers lend their curves, so another cycle on this face may crowd the same fragment differently. A molecule that may lie on top of the layer takes almost no room, so one that evaporates slowly can pile up past a layer. A metal complex's saddle is raised as its reactants are, and any other by the mean of its two sides. There are no hydrogen bonds between unlike species, so NH3 and H2O are hindered too much. In 5678 of our rev-vdW-DF2 calculations of a fragment or a saddle in a layer of another, made after this rule was chosen, the mean rise was 0.52 eV, and 0.80 eV by this rule, whose mean error was 0.50 eV (77% of the rises' mean size). 40% of those layers were of O, CO, Cl or F, and 75% on pure metals. A full layer can jam, since a step's products need their whole size in it, which can give a false lack of growth. Growth can be very sensitive to those sizes: making one residue 7% smaller cut one cycle's a hundredfold, and giving fragments that differ only in H their own sizes, in place of one, moved some onsets by over 200 K, in several functionals alike. The model also assumes that H crowds only H, that bare metal atoms crowd only each other, that a co-reactant's own O, N, halogen, Si, B, Al or Zn species crowd only each other (but for O beside a halide or oxide precursor), and that all the rest crowd each other. In DFT's layers those groups do crowd each other. The assumption stands in for a real layer's defects and for reactions on top of it, so the groups' amounts can add up to more than a real face holds. One further run has a single group. Where a layer was calculated in two cells, and its lone fragment binds more strongly in the wider one than in the narrower, that gain is left out, as is any smaller repulsion."}, "checks_against_measurements": ["This model missed our pass mark against published processes (70% of each outcome right, and temperatures within 50 K, better than guessing their median and 75% in order). So did an earlier version, whose cases guided its changes. It ran at its own doses, on flat faces, and is fitted to no case, but wasn't built blind to any. Growth counted, self-limited or not, at any temperature that the paper tried, unless one foreign solid stayed favoured. The figures are rev-vdW-DF2's. Its new cases are too few for a pass. Of 6 processes that grew the metal, it grew it in 3, but all of those are just old cases with one more dose. In 6 that grew an oxide or a nitride, it grew no metal, but nothing else either. For 7 precursors, its temperatures of decomposition were a mean 219 K from the published ones (42% of the absolute temperature; +162 K with its sign), or 120 K (23%; +40 K) if their carbon can become graphite, against 85 K for guessing their median. Many of the published ones are only upper bounds, and one is disputed. On the old cases, which are no test of the changes, it grew the metal in 19 of the 24 that did (RPBE in 4, and rev-vdW-DF2 in 2 if every adsorbate crowds every other), and wrongly in 3 of the 11 that didn't. It was off by 78 K (16%; +58 K) in 18 lowest reported temperatures of growth, against 47 K for guessing, and by 267 K (50%; +255 K) in 8 of decomposition, or 126 K (24%; +37 K) with graphite, against 86 K. Temperatures outside 50 to 650 °C count as those ends, and without graphite 9 of the 15 precursors didn't decompose below 650 °C. Most of the processes that grew the metal burn the ligands of Ru, Rh or Ir, and none confirms the model's growth from a chloride, or of a silicide or an aluminide.", "The model also missed our pass mark on published processes for Co, Cu, Ni, Pt, W and four nitrides, with no silicide or aluminide among them. They were listed beforehand, but the model was then changed after runs on closely related cycles, and a few weren't calculated. In rev-vdW-DF2 it grew the metal in 13 of 15 that did (7 if every adsorbate crowds every other, and 4 in RPBE), though two of those were only a Cu precursor's own decomposition. The count stayed at 13 until more of nitrogen's steps were added, which made it 14, but that came after these results had been seen, so the gain is no test. It grew the metal in just 2 of 12 more that had been set aside as poorer tests. It grew a conducting nitride in 2 of 10 that did, and only from 450 °C. Of 28 that gave an oxide, another nitride or nothing, it wrongly grew the conductor in 11 (4 with that crowding), and nothing in 14. With O₂ or O₃ as the only co-reactant, all 12 processes of Co, Cu, Ni and W really gave oxides, but it gave the metal in 7. It was off by a mean 122 K (23% of the absolute temperature; +89 K with its sign) in 11 lowest reported temperatures of growth, most of all on the nitrides, against 79 K for guessing their median. In 11 temperatures of decomposition, many only bounds and none on Cu or Ni, it was off by 264 K (51%; +264 K), or 135 K (26%; +84 K) with graphite, against 66 K. Those figures count as 650 °C the 2 that didn't grow below that, and the 7 that didn't decompose (1 with graphite).", "Against the tabulated enthalpies of 26 whole reactions of 12 precursors (halides, carbonyls and RuO₄), for each molecule of precursor, the mean absolute error was 1.57 eV (47% of the mean size) in rev-vdW-DF2, 1.59 (47%) in r²SCAN+rVV10, 1.94 (57%) in optB88-vdW and 1.76 (52%) in RPBE. Every one was too far uphill in every method, so the methods' spread doesn't show this error. VASP repeated three of them in all but RPBE, and was a further 0.05 to 0.36 eV uphill (2% to 13% of the error). In rev-vdW-DF2, 93 differences between them of over 0.3 eV (5.1 on average) were 15% off, and 95% had the right sign. So rev-vdW-DF2 missed our pass mark (0.5 eV and 15%). For 3 that burn two precursors' ligands, the mean absolute error was 5.53 eV (8.9% of the mean size) in rev-vdW-DF2, 4.46 (7.1%) in r²SCAN+rVV10, 5.67 (9.1%) in optB88-vdW and 4.88 (7.8%) in RPBE. So rev-vdW-DF2 missed our pass mark (the same).", "Against 15 barriers of small molecules on Ru, Rh, Ir and NiAl, derived from measurements (three are those of functionals that match molecular beams, one of them RPBE), the mean absolute error was 0.41 eV (46% of the mean size) in rev-vdW-DF2, 0.50 (55%) in r²SCAN+rVV10, 0.35 (39%) in optB88-vdW and 0.16 (18%) in RPBE. On average rev-vdW-DF2 put the 7 from the gas 0.56 eV (77%) too low, the 5 splittings on the surface 0.29 eV (31%) too low and the 3 recombinations 0.28 eV (22%) too high. In rev-vdW-DF2, 29 differences between them of over 0.2 eV (0.87 on average) were 58% off, and 86% had the right sign. So rev-vdW-DF2 missed our pass mark (0.2 eV and 25%, with differences under 50% off and 85% right in sign). RPBE met it. Trends between faces are barely tested. No measured case had a halogen, a precursor or a large ligand, or was on Mo or a silicide.", "Against 9 binding energies of H, O and small molecules on Ru, Rh and Ir, derived from measurements, the mean absolute error was 0.33 eV (29% of the mean size) in rev-vdW-DF2, 0.49 (43%) in r²SCAN+rVV10, 0.33 (29%) in optB88-vdW and 0.29 (25%) in RPBE. In rev-vdW-DF2, all of them were too strong. RPBE's error is mostly that of NH₃ and two alkanes, which it binds too weakly or not at all. In rev-vdW-DF2, 7 differences between them of over 0.2 eV (0.61 on average) were 25% off, and 100% had the right sign. So rev-vdW-DF2 missed our pass mark (0.2 eV and 25%, with differences under 50% off and 85% right in sign). Trends between faces are barely tested. No measured case had a halogen, a precursor or a large ligand, or was on Mo or a compound."], "this_network": {"fragments": 58, "steps": {"with a saddle": 86, "with an estimated top": 1}, "layers": 15}, "how_steps_are_given": "Each functional's list is the reaction energy and the barrier (electronic, in eV), and log10 of the rate constant per second at 200, 300 and 400 °C. All are for the bare face, and count from reactants that lie apart, so crowding changes them. A rate is the constant times each reactant's coverage, and a landing's is for one site at its dose's pressure. The bonds and the prefactor are rev-vdW-DF2's, and the prefactor goes with the electronic barrier at 300 °C. The lists of fastest steps rank only scissions, chosen transfers and desorption, and not additions or most other reverse steps, which may be faster.", "cycle": {"simulation": "rev-vdW-DF2's at 125 °C", "outcome": "unlimited growth, with solid Si favoured", "its last cycle's balance for each Cu atom, to two figures, without traces but with side reactions, which an endless supply of gas can make huge": "0.5 [Cu(Me-amd)]2(g) → Cu(s) + 0.5 HMe-amd(g) + 0.5 CH3NC(CH3)NCH2(g)", "route": "One closed route along that cycle's net flows, for one unit of Cu. Others run beside it, so its net reaction needn't be the balance. On balance this route takes up no SiH4.", "net": {"reaction": "1/2 [Cu(Me-amd)]2(g) → Cu(s) + 1/2 HMe-amd(g) + 1/2 CH3NC(CH3)NCH2(g)", "electronic energy, and free energy at 200, 300 and 400 °C with each gas at 1 bar, in eV": {"rev-vdW-DF2": [0.1, -0.41, -0.51, -0.61], "r²SCAN+rVV10": [0.01, -0.5, -0.6, -0.7], "optB88-vdW": [0.14, -0.37, -0.47, -0.57], "RPBE": [0.04, -0.48, -0.57, -0.67]}, "agreement": "The functionals agree on the sign at 300 °C, where they differ by up to 0.13 eV, or 24% of its mean size.", "by_other_methods": {"about": "Enthalpy at 298 K, partly from measurement. The gases and the solid's free atoms are in each method, in Gaussians, with rev-vdW-DF2's vibrations. The atoms condense by their elements' measured enthalpies of sublimation (CRC Handbook, 2000), and a compound forms from its elements in rev-vdW-DF2. It has no spin–orbit coupling, whose lowering of a heavy atom would put deposition further downhill. No rate or simulation uses it. Against the tabulated enthalpies of 12 reductions of gaseous halides and oxides by H₂, the mean absolute error was 0.46 eV (20% of the mean size) in ωB97M-V, 0.55 (23%) in ωB97M(2) and 0.35 (15%) in CCSD(T). So ωB97M-V missed our pass mark (0.5 eV and 15%). On the 26 reactions by which the slabs' methods were checked, the mean absolute error was 0.72 eV (21% of the mean size) in ωB97M-V, 0.85 (25%) in ωB97M(2) and 0.32 (9.4%) in CCSD(T). On the 3 that burn ligands, the mean absolute error was 1.68 eV (2.7% of the mean size) in ωB97M-V, 1.68 (2.7%) in ωB97M(2) and 0.32 (2.1%) in CCSD(T) (on the 1 that gave a value). No scored case had Rh or Ir.", "enthalpy_at_25_°C_eV": {"CCSD(T)": 0.49, "ωB97M-V": 0.08, "ωB97M(2)": 0.44}}}, "doses": [{"dose": "[Cu(Me-amd)]2", "sum": "1/2 [Cu(Me-amd)]2(g) → Cu(s) + 1/2 HMe-amd(g) + 1/2 CH3NC(CH3)NCH2(g)", "steps": [{"step": "[Cu(Me-amd)]2(g) → 2 Cu(Me-amd)*", "times": "1/2", "rev-vdW-DF2": [-1.47, 0.0, 3.7, 3.6, 3.6], "r²SCAN+rVV10": [-2.26, 0.0, 3.7, 3.6, 3.6], "optB88-vdW": [-1.63, 0.0, 3.7, 3.6, 3.6], "RPBE": [0.97, 0.97, -12.7, -10.7, -9.3]}, {"step": "Cu(Me-amd)* → Cu* + Me-amd*", "rev-vdW-DF2": [0.08, 0.15, 11.3, 11.5, 11.7], "r²SCAN+rVV10": [0.14, 0.2, 10.7, 11.0, 11.3], "optB88-vdW": [0.07, 0.13, 11.4, 11.6, 11.8], "RPBE": [-0.04, 0.13, 11.5, 11.7, 11.9], "bonds_at_the_saddle": "Cu–N 2.87 Å", "log10_prefactor": 12.8}, {"step": "Me-amd* → CH3NC(CH3)NCH2* + H*", "times": "1/2", "rev-vdW-DF2": [0.62, 1.21, 1.4, 3.4, 4.8], "r²SCAN+rVV10": [0.46, 1.18, 1.7, 3.6, 5.0], "optB88-vdW": [0.7, 1.29, 0.6, 2.7, 4.2], "RPBE": [0.85, 1.39, -0.5, 1.8, 3.4], "bonds_at_the_saddle": "C–H 1.85 Å", "log10_prefactor": 14.0}, {"step": "Me-amd* + H* → HMe-amd*", "times": "1/2", "rev-vdW-DF2": [-0.02, 0.79, 5.1, 6.5, 7.5], "r²SCAN+rVV10": [0.19, 0.92, 3.7, 5.3, 6.5], "optB88-vdW": [-0.05, 0.83, 4.6, 6.1, 7.2], "RPBE": [-0.26, 0.82, 4.7, 6.2, 7.3], "bonds_at_the_saddle": "N–H 1.51 Å", "log10_prefactor": 13.4}, {"step": "HMe-amd* → HMe-amd(g)", "times": "1/2", "rev-vdW-DF2": [1.0, 1.0, 7.5, 9.1, 10.3], "r²SCAN+rVV10": [1.24, 1.24, 4.8, 7.0, 8.4], "optB88-vdW": [1.09, 1.09, 6.5, 8.3, 9.6], "RPBE": [-0.1, 0.0, 13.0, 13.1, 13.1], "log10_prefactor": 17.9}, {"step": "CH3NC(CH3)NCH2* → CH3NC(CH3)NCH2(g)", "times": "1/2", "rev-vdW-DF2": [1.54, 1.54, 2.7, 5.4, 7.3], "r²SCAN+rVV10": [2.03, 2.03, -2.5, 1.1, 3.6], "optB88-vdW": [1.55, 1.55, 2.6, 5.3, 7.2], "RPBE": [0.09, 0.09, 13.0, 13.1, 13.1], "log10_prefactor": 19.0}, {"step": "Cu* → Cu(s)", "reaction_energy_eV": {"rev-vdW-DF2": -0.81, "r²SCAN+rVV10": -0.97, "optB88-vdW": -0.76, "RPBE": -0.7}}]}]}, "competing_reactions": {"fastest_steps_of_each_reactant_and_ligand": {"Cu(Me-amd)*": [{"step": "Cu(Me-amd)* → Cu* + Me-amd*", "values": "as above"}, {"step": "Cu(Me-amd)* + H* → Cu* + HMe-amd*", "note": "Its top is the highest of several saddles.", "rev-vdW-DF2": [0.05, 0.77, 6.0, 7.3, 8.3], "r²SCAN+rVV10": [0.33, 0.94, 4.1, 5.8, 7.0], "optB88-vdW": [0.02, 0.79, 5.6, 7.1, 8.1], "RPBE": [-0.3, 0.68, 6.8, 8.1, 8.9], "bonds_at_the_saddle": "Cu–N 1.99 Å, N–H 1.57 Å", "log10_prefactor": 14.1}, {"step": "Cu(Me-amd)* → Cu(CH3NC(CH3)NCH2)* + H*", "rev-vdW-DF2": [0.6, 1.01, 4.5, 6.0, 7.2], "r²SCAN+rVV10": [0.45, 1.03, 4.3, 5.9, 7.1], "optB88-vdW": [0.71, 1.06, 3.9, 5.6, 6.8], "RPBE": [0.49, 1.03, 4.2, 5.8, 7.0], "bonds_at_the_saddle": "C–H 1.79 Å", "log10_prefactor": 14.9}, {"step": "Cu(Me-amd)* → Cu(Me-amd)(g)", "rev-vdW-DF2": [3.0, 3.0, -11.6, -6.2, -2.5], "r²SCAN+rVV10": [3.62, 3.62, -18.2, -11.6, -7.1], "optB88-vdW": [3.09, 3.09, -12.6, -7.0, -3.2], "RPBE": [1.47, 1.47, 4.7, 7.2, 9.0], "log10_prefactor": 20.2}], "SiH4*": [{"step": "SiH4* → SiH3* + H*", "rev-vdW-DF2": [-0.46, 0.03, 13.0, 13.1, 13.1], "r²SCAN+rVV10": [-0.52, 0.01, 13.0, 13.1, 13.1], "optB88-vdW": [-0.45, 0.05, 13.0, 13.0, 13.1], "RPBE": [-0.47, 0.04, 13.0, 13.1, 13.1], "bonds_at_the_saddle": "Si–H 1.95 Å", "log10_prefactor": 13.3}, {"step": "SiH4* → SiH4(g)", "rev-vdW-DF2": [0.28, 0.28, 12.5, 12.9, 13.1], "r²SCAN+rVV10": [0.64, 0.64, 8.6, 9.7, 10.5], "optB88-vdW": [0.17, 0.17, 13.0, 13.1, 13.1], "RPBE": [-0.36, 0.0, 13.0, 13.1, 13.1], "log10_prefactor": 15.4}], "Me-amd*": [{"step": "Me-amd* → CH3NC(CH3)NCH2* + H*", "values": "as above"}]}, "the_precursor_alone": {"about": "One dose and purge of the precursor on the clean face at 400 °C, in rev-vdW-DF2's simulation.", "gases_given_off_less_taken_up_per_nm2": {"CH3NC(CH3)NCH2(g)": 120000, "[Cu(Me-amd)]2(g)": -120000, "HMe-amd(g)": 120000, "H2(g)": 2400, "CH3CHNCH3(g)": 78, "HCN(g)": 76, "CH3NCCH2(g)": 0.046}, "left_on_each_nm2": {"CN*": 2.0}, "one_of_its_routes": "[Cu(Me-amd)]2(g) → 2 Cu(s) + HMe-amd(g) + CH3NC(CH3)NCH2(g)", "steps": [{"step": "[Cu(Me-amd)]2(g) → 2 Cu(Me-amd)*", "values": "as above"}, {"step": "Cu(Me-amd)* → Cu* + Me-amd*", "times": "2", "values": "as above"}, {"step": "Me-amd* → CH3NC(CH3)NCH2* + H*", "values": "as above"}, {"step": "Me-amd* + H* → HMe-amd*", "values": "as above"}, {"step": "HMe-amd* → HMe-amd(g)", "values": "as above"}, {"step": "CH3NC(CH3)NCH2* → CH3NC(CH3)NCH2(g)", "values": "as above"}, {"step": "Cu* → Cu(s)", "times": "2", "values": "as above"}]}, "by_thermodynamics": {"about": "Each reactant's most favourable overall reaction by itself or with the film, whatever its rate, among the calculated solids and this network's gases, by rev-vdW-DF2's free energy at 300 °C.", "[Cu(Me-amd)]2": {"reaction": "[Cu(Me-amd)]2(g) → 2 Cu(s) + 7/2 C(s) + 2 N2(g) + 9/2 CH4(g)", "electronic energy, and free energy at 200, 300 and 400 °C with each gas at 1 bar, in eV": {"rev-vdW-DF2": [-3.66, -7.67, -8.4, -9.12], "r²SCAN+rVV10": [-4.01, -8.01, -8.75, -9.47], "optB88-vdW": [-3.77, -7.77, -8.5, -9.22], "RPBE": [-4.33, -8.33, -9.06, -9.79]}, "agreement": "The functionals agree on the sign at 300 °C, where they differ by up to 0.66 eV, or 8% of its mean size."}, "SiH4": {"reaction": "15/4 Cu(s) + SiH4(g) → 1/4 Cu15Si4(s) + 2 H2(g)", "electronic energy, and free energy at 200, 300 and 400 °C with each gas at 1 bar, in eV": {"rev-vdW-DF2": [-0.49, -1.08, -1.19, -1.31], "r²SCAN+rVV10": [-0.6, -1.19, -1.3, -1.42], "optB88-vdW": [-0.25, -0.84, -0.95, -1.07], "RPBE": [-0.31, -0.9, -1.01, -1.13]}, "agreement": "The functionals agree on the sign at 300 °C, where they differ by up to 0.35 eV, or 31% of its mean size."}}, "decomposition_in_the_gas": {"method": "Single points in Gaussian bases in our DFT code, on PBE0-D3(BJ) structures, for the single steps that a search with the learned potential OrbMol-v2 found likeliest. Saddles have transition-state theory's rates, and bonds that break without one a ceiling, from rejoining at every collision. The rates are for 10 Pa of the vapour in 100 Pa of N2, and are forward ones alone, so less is lost where the products rejoin. Surfaces, chains and routes of several steps aren't counted, and can be far faster. Against 5 measured rates of silanes' and aluminium alkyls' eliminations at high pressure, the rates were off by a mean factor of 18.1 in ωB97M-V, 19.8 in PBE0-D3(BJ) and 86.0 in r²SCAN-D4. As free-energy barriers, in ωB97M-V, 8 differences between them of over 0.2 eV (0.68 on average) were 29% off, and 100% had the right sign. So ωB97M-V missed our pass mark (tenfold, with differences under 50% off and 85% right in sign). No transition metal's rate was checked, nor the slowing at low pressure. These rates aren't in the simulation.", "[Cu(Me-amd)]2": {"fastest_at_400_°C": "Cu(Me-amd) → CuH + CH3NC(CH3)NCH2", "doubts": ["These are the rates of the route through single Cu(Me-amd) alone, and neither the vapour's rate nor a ceiling on it: at 300 °C it's mostly oligomers, which may decompose far faster by themselves."], "log10 of the calculated channels' forward rate per second at 200, 300 and 400 °C": {"ωB97M-V": [-14.0, -7.5, -3.3], "PBE0-D3(BJ)": [-16.1, -9.0, -4.3], "r²SCAN-D4": [-18.1, -10.8, -6.0], "ωB97M(2)": [-18.1, -10.6, -5.7], "CCSD(T)": [-17.8, -10.3, -5.5]}, "notes_on_the_results": {"doubts": ["The splitting of Cu2(Me-amd)2 isn't counted as decomposition. In ωB97M-V, under 0.1% of the formula units in 10 Pa are single Cu(Me-amd) at 100 °C, and under 0.1% at 400 °C. The total lacks their reactions with each other, and the oligomers' own channels."]}}, "SiH4": {"fastest_at_400_°C": "SiH4 → SiH2 + H2", "doubts": ["This molecule is one of the check's. At 837 °C and high pressure, ωB97M-V's rate for single molecules is 7.4 times too slow."], "log10 of the calculated channels' forward rate per second at 200, 300 and 400 °C": {"ωB97M-V": [-13.9, -9.4, -6.3], "PBE0-D3(BJ)": [-14.8, -10.2, -6.9], "r²SCAN-D4": [-15.2, -10.5, -7.2], "ωB97M(2)": [-14.9, -10.2, -7.0], "CCSD(T)": [-14.4, -9.8, -6.7]}}}}, "simulated_growth": {"about": "Simulated every 25 °C. Growth is the metal's atoms a nm² in the last cycle, and counts from 0.15. It's unlimited, as in chemical vapour deposition, if it's over 30 or if a dose of the precursor by itself still deposits over a quarter as much after 200 to 1,900 s of it, on the shared steps, which lack any traps or routes that this cycle's add. That deposit may then still be changing, by tenfold or more. What one reactant deposits otherwise is named at about that share, and etching is a net loss of the metal. Such rates assume an endless supply of gas. Self-limited growth needn't be saturated, since the cycle may clear the residues that stop a reactant by itself. A window is where growth is self-limited, the metal's share of the deposit is within 9 at.% of the film's, the precursor doesn't go on depositing with its residues, and no foreign solid is named. One is named only if it's favoured at the end of every dose (in unlimited growth, of the precursor's), among the elements and the incomplete set of compounds, nearly all binary, that were calculated. The face also has to hold over one atom a nm² of each of its foreign elements, even if only in whole ligands, so a solid may be favoured within a window too. Of several, the one that gains most for each of its atoms is named, though another may be more stable. All four functionals put every checked deposition from a halide, a carbonyl or RuO4 too far uphill, by about half of its enthalpy's mean size, so a lack of growth, or etching, may be false even where they agree.", "doubt": "As the precursor lands, a ligand already lets go of much of its hold on the metal, so its binding includes that, and its first barriers aren't those of the whole molecule. Whether a search finds such a form is partly chance, and can make similar precursors' binding differ by over 2 eV. The precursor's carbon has no sink in the model's main runs, so any that stays shuts the face, and limits the growth by assumption. A lack of deposition by the precursor alone, or a window's upper end, is therefore no sign that it's stable. In the other limit, if its carbon can also become graphite with no barrier, which may be too easy, the precursor alone first goes on depositing at 125 °C in rev-vdW-DF2. Only bare C atoms and chains become graphite, so any other fragments can jam the face, and delay that by over 100 K.", "rev-vdW-DF2": {"outcomes": {"50 to 100 °C": "no growth of Cu, with solid Si favoured", "125 to 250 °C": "unlimited growth, with solid Si favoured", "275 to 475 °C": "unlimited growth, with solid Si3N4 favoured", "500 to 650 °C": "unlimited growth, with solid Si favoured"}, "°C": [100, 150, 200, 250, 300, 350, 400], "Cu in a cycle": [0.059, 7.4, 160, 2400, 23000, 120000, 240000], "Cu from the precursor alone, with no sink for its carbon": [0.11, 6.2, 170, 2400, 23000, 120000, 240000], "Cu from the precursor alone, if its residues can form solids, and its carbon graphite, with no barrier": [0.11, 6.2, 170, 2400, 23000, 120000, 240000], "still_changing_in_the_last_cycle": "75 and 125 °C", "earlier_cycles_that_did_grow_where_the_last_doesn't,_if_ten_or_more": {"100 °C": 35}, "C left in broken ligands by its first dose": [0.28, 2.1, 1.2, 0.32, 0.34, 1.1, 2.0], "at_100_°C_where_the_cycles_give_no_growth": {"left_on_each_nm2": {"Si*": 14, "CH3NC(CH3)NC*": 2.7, "Me-amd*": 0.071}, "most_limiting_step": "Me-amd* → CH3NC(CH3)NCH2* + H*, in the dose and purge of [Cu(Me-amd)]2. Its barrier on the bare face is 1.21 eV. Made ten times faster both ways, it raises the growth a few cycles later from 0.059 to 0.4, the most of 6 tried that pile up no residue. Over the last 20 of 200 more cycles the mean growth is 1.4 with that haste, and 0.076 without."}}, "r²SCAN+rVV10": {"outcomes": {"50 °C": "no growth of Cu, with solid Si favoured", "75 to 225 °C": "unlimited growth, with solid Si favoured", "250 to 650 °C": "unlimited growth, with solid Si3N4 favoured"}, "°C": [100, 150, 200, 250, 300, 350, 400], "Cu in a cycle": [1.7, 27, 75, 1800, 33000, 170000, 240000], "Cu from the precursor alone, with no sink for its carbon": [1.7, 37, 81, 1800, 33000, 170000, 240000], "Cu from the precursor alone, if its residues can form solids, and its carbon graphite, with no barrier": [1.7, 37, 81, 1800, 33000, 170000, 240000], "still_changing_in_the_last_cycle": "150 °C", "C left in broken ligands by its first dose": [0.32, 1.7, 4.7, 1.5, 1.5, 2.0, 4.1], "at_50_°C_where_the_cycles_give_no_growth": {"left_on_each_nm2": {"Si*": 14, "Me-amd*": 3.5, "CH3NC(CH3)NC*": 0.053}, "most_limiting_step": "Me-amd* → CH3NC(CH3)NCH2* + H*, in the dose and purge of [Cu(Me-amd)]2. Its barrier on the bare face is 1.18 eV. Made ten times faster both ways, it raises the growth a few cycles later from 0.046 to 0.086, the most of 6 tried that pile up no residue. Over the last 20 of 200 more cycles the mean growth is 0.088 with that haste, and 0.046 without."}}, "optB88-vdW": {"outcomes": {"50 to 75 °C": "no growth of Cu, with solid Si favoured", "100 to 275 °C": "unlimited growth, with solid Si favoured", "300 to 475 °C": "unlimited growth, with solid Si3N4 favoured", "500 to 650 °C": "unlimited growth, with solid Si favoured"}, "°C": [100, 150, 200, 250, 300, 350, 400], "Cu in a cycle": [0.34, 2.5, 30, 490, 5600, 36000, 160000], "Cu from the precursor alone, with no sink for its carbon": [0.13, 1.8, 30, 490, 5600, 36000, 160000], "Cu from the precursor alone, if its residues can form solids, and its carbon graphite, with no barrier": [0.13, 1.8, 30, 490, 5600, 36000, 160000], "still_changing_in_the_last_cycle": "175 to 225 °C", "C left in broken ligands by its first dose": [0, 0.39, 0.29, 0.1, 0.036, 0.19, 0.43], "at_75_°C_where_the_cycles_give_no_growth": {"left_on_each_nm2": {"Si*": 14, "Me-amd*": 3.5}, "most_limiting_step": "Me-amd* → CH3NC(CH3)NCH2* + H*, in the dose and purge of SiH4. Its barrier on the bare face is 1.29 eV. Made ten times faster both ways, it raises the growth a few cycles later from 0.037 to 0.32, the most of 6 tried that pile up no residue. Over the last 20 of 200 more cycles the mean growth is 0.32 with that haste, and 0.036 without."}}, "RPBE": {"outcomes": {"50 to 100 °C": "no growth of Cu, with solid Cu15Si4 favoured", "125 to 400 °C": "no growth of Cu, with solid Si favoured", "425 to 650 °C": "unlimited growth, with solid Si favoured"}, "°C": [100, 150, 200, 250, 300, 350, 400], "Cu in a cycle": [0, 0, 0, 0, 0, 0.012, 0.12], "Cu from the precursor alone, with no sink for its carbon": [0, 0, 0, 0, 0, 0.012, 0.12], "Cu from the precursor alone, if its residues can form solids, and its carbon graphite, with no barrier": [0, 0, 0, 0, 0, 0.012, 0.12], "C left in broken ligands by its first dose": [0, 0, 0, 0, 0, 0, 0], "at_400_°C_where_the_cycles_give_no_growth": {"left_on_each_nm2": {"Si*": 14}, "most_limiting_step": "Cu(Me-amd)(g) → Cu(Me-amd)*, in the dose and purge of [Cu(Me-amd)]2. Its barrier on the bare face is 0.00 eV. Made ten times faster both ways, it raises the growth a few cycles later from 0.12 to 0.35, the most of 7 tried that pile up no residue. Over the last 20 of 200 more cycles the mean growth is 0.35 with that haste, and 0.12 without."}}, "rev-vdW-DF2, if every adsorbate crowds every other": {"50 to 650 °C": "no growth of Cu, with solid Si favoured"}}, "one_simulated_cycle": {"about": "Cycle 100 of rev-vdW-DF2's simulation at 125 °C, on each nm². Only the largest amounts are given.", "doses": [{"dose": "[Cu(Me-amd)]2", "gases_given_off_less_taken_up": {"[Cu(Me-amd)]2(g)": -0.3, "CH3NC(CH3)NCH2(g)": 0.27, "HMe-amd(g)": 0.25}, "left_after_its_purge": {"Si*": 14, "CH3NC(CH3)NC*": 2.3, "CN*": 0.4, "Me-amd*": 0.1}}, {"dose": "SiH4", "gases_given_off_less_taken_up": {"HMe-amd(g)": 0.052, "CH3NC(CH3)NCH2(g)": 0.033}, "left_after_its_purge": {"Si*": 14, "CH3NC(CH3)NC*": 2.3, "CN*": 0.4}}]}, "simulated_window_up_to_400_°C": {"rev-vdW-DF2": "none", "r²SCAN+rVV10": "none", "optB88-vdW": "none", "RPBE": "none", "agreement": "No functional has one.", "rev-vdW-DF2, if every adsorbate crowds every other": "none"}}